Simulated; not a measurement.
{"formula": "ZrRhSb", "space_group": "F-43m", "property": "point defect", "of": {"defect": "Sn on Sb's site"}, "method": {"name": "r²SCAN supercell at one k-point, searched from several starting structures in PBEsol, corrected for its size, and set against HSE06's band edges", "program": "VASP 6.6.1, with our DFT code for the band edges and the permittivity, and pydefect 0.10.1 for the correction", "known_error": "Twenty-four acceptors' levels were 0.26 eV from measured ones on average, and mostly too deep; formation energies were 0.5 eV off for Schottky and Frenkel pairs, nearly all in halides, and a like calculation of neutral oxygen vacancies was 0.8 eV off."}, "notes": ["Charges from +1 to −1 were calculated, in a supercell of 48 atoms whose images lie 10.9 Å apart. There, at one mean-value k-point, away from Γ, VASP relaxed nine defect structures with PBEsol, and then, with r²SCAN, the best at each charge that the defect held. A relaxation stops, often at its first step in the second functional, once it is predicted to gain under 4 meV more in the first or 8 meV in the second, and that gain is counted. One that runs out of steps may have up to 50 meV left. The size correction (after Kumagai and Oba) uses a static permittivity of 22.", "This method can miss carriers that trap themselves on low-spin Co in its oxides, so it may miss one on Rh here, and a shallow level may in truth be deep.", "Only the nearest neighbours are listed, so longer bonds may be left out.", "The remaining notes are on the crystal's structure and ground state.", "The gap in r²SCAN is typically 20 to 30% too narrow, by our tests."], "caution": "Some of these results are doubtful; see the notes after them.", "values": {"host_band_gap_eV": 1.54, "stable_charges": [0, -1], "transition_levels": [{"charges": "0/-1", "above_valence_band_eV": 0.03, "below_conduction_band_eV": 1.51, "kind": "shallow acceptor"}], "formation_energy_with_fermi_level_at_valence_band_top_eV": {"0": 0.29, "-1": 0.31}, "formation_energy_with_fermi_level_in_mid_gap_eV": -0.46, "growth_for_these_energies": {"favours_the_defect": "most", "chemical_potentials_from_elements_at_0_K_eV": {"Sn": 0.0, "Sb": -0.9}, "in_equilibrium_with": ["solid ZrRhSn from the Materials Project"]}}, "structure": {"cell": {"a": 6.296}, "sites": [["Zr", "4a", 0, 0, 0], ["Rh", "4c", 0.25, 0.25, 0.25], ["Sb", "4b", 0.5, 0.5, 0.5]], "relaxed_in": "r²SCAN", "starting_structure": "a calculated one from the Materials Project"}, "ground_state": {"method": "r²SCAN", "program": "our DFT code", "energy_above_hull_meV_per_atom": 0, "magnetic_order": "none"}, "notes_on_the_results": {"notes": ["Aligned by the mean electrostatic potential, HSE06's valence-band top lies 0.20 eV below r²SCAN's, and its conduction-band bottom 0.01 eV above r²SCAN's, whose gap is 1.32 eV with the supercell's settings. These values leave out spin–orbit coupling, which narrows the ground state's gap by 0.05 eV. Unless it is said below, a deep level stays put while those edges move, so its depth changes by that edge's shift.", "The level (0/−1) is shallow: no deeper state of its hole was found by a search that began in PBEsol, and a hydrogen-like model with a calculated band mass of 0.89 free-electron masses binds it by roughly 0.026 eV.", "At a charge of −1, it has 4 Rh at 2.76 Å and 6 Zr at 3.13 Å, where Sb had 4 Rh at 2.73 Å and 6 Zr at 3.15 Å.", "With the Fermi level at the valence-band top, the formation energy is 0.77 eV at a charge of +1. By these runs that charge is never stable, and in a larger cell the defect may not keep it.", "With the Fermi level less than 1.22 eV below the conduction-band bottom its energy is below zero, so it would form until it had pushed the Fermi level back."]}, "run_times": {"this_property": ["Our DFT code, r²SCAN single point (3 atoms, 5×5×5 k-mesh): 5 s on 4 vCPUs (Intel Xeon).", "Our DFT code, HSE06 single point with band energies (3 atoms, 6×6×6 k-mesh, bands at 3 k-points): 20 s on 16 vCPUs (Intel Xeon).", "Our DFT code, r²SCAN single point with band energies (3 atoms, 7×7×7 k-mesh, bands at 4 k-points): 7 s on 4 vCPUs (Intel Xeon).", "Our DFT code, r²SCAN DFPT Γ-point phonons, permittivity and Born charges with their ground state (3 atoms, 6×6×6 k-mesh, further k-points of its own for the field's response): 19 s on 4 vCPUs (AMD EPYC).", "pydefect, finite-size charge corrections, 9 runs: 2 to 3 s each on 4 vCPUs (AMD EPYC), summing to 19 s.", "Its runs, timed or not, include those on the perfect crystal, and any on an element, but not those behind its hull of competing phases."]}}